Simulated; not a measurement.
{"material": "amorphous Si₀.₈La₀.₂O₁.₉ on GaN", "family": "amorphous insulators on GaN and silicon carbide", "design": {"channel": "GaN", "host": "Si", "guest": "La", "share": 0.2, "nitrogen": 0}, "what": "one cell of amorphous Si₀.₈La₀.₂O₁.₉", "formula": "La8O76Si32", "method": "Quenched from the melt with the learned potential PET-MAD, which also gave the vibrations, and relaxed with its cell in r²SCAN (our DFT code). The gap with vibrations is from one snapshot, so its difference from the gap at rest is noisy. A gap is at Γ. It passes over one filled level for every 20 anions, and up to as many empty ones that are spread over fewer than ten atoms. The optical permittivity is from r²SCAN in VASP.", "check_against_measurements": {"summary": "Barriers for holes were compared with 18 photoemission values from three groups, mostly of simple oxides on GaN. A change of insulator within one group's values was 0.63 eV off, against 1.03 eV for predicting no change, but among the metal oxides alone it was hardly better than predicting no change. Barriers for electrons failed the same check (1.6 eV off, no better than no change), and oxynitrides, the interface's own dipole and the other properties are unchecked.", "properties": {"barrier for holes": {"bar": "missed, with an error in a change of 0.63 eV, where 0.5 was allowed and predicting no change gives 1.03", "least_change_taken_as_resolved": "0.65 eV"}}, "failed": {"barrier for electrons": "an error in a change of 1.63 eV, against a bar of 0.50 and 1.60 for predicting no change"}}, "known_limit": "Against 12 measured cases on GaN and SiC, ten of this method's conduction edges were within about 0.8 eV, as often high as low. MgO's was about 3 eV too low, and that of an oxide of Al and Ti 1.5 eV too high. So a change in the barrier for electrons between insulators was no better than predicting none.", "caveats": ["By our own rule, a cell is partly crystallised if its cations' strongest Bragg peak is over half a perfect crystal's. Glassy ones have 0.15 to 0.4 of it, and some lie between.", "The hybrid's gaps of these glasses can miss those of real films by about 2 eV either way. Silica's is 9.9 eV against a measured 8.9 (Afanas'ev and Stesmans, 2000), and MgO's barriers on GaN are 2.3 eV for holes and 0.1 for electrons, against a measured 1.2 and 2.8 (Supardan and colleagues, 2019)."], "quench_ps": 13.8, "partly_crystallised": false, "density_g_cm3": 3.139, "optical_permittivity_zz": 2.506, "gap_ev": {"r2scan": 4.523, "hse06": 6.165, "dielectric_dependent_pbe0": 8.392, "dielectric_dependent_pbe0_with_vibrations": 8.2}, "cations": {"La": {"anions_around": 7.25, "median_bond_angstrom": 2.586}, "Si": {"anions_around": 4.0, "median_bond_angstrom": 1.627}}, "largest_force_left_ev_angstrom": 0.032, "structure_from_learned_potential": {"lattice_angstrom": [[12.012, 0.0, 0.0], [0.0, 12.012, 0.0], [0.0, 0.0, 12.012]], "sites_fractional": [["O", 0.9256, 0.2051, 0.653], ["Si", 0.1966, 0.5463, 0.209], ["O", 0.415, 0.1567, 0.4491], ["Si", 0.9153, 0.3468, 0.0571], ["Si", 0.1077, 0.1013, 0.29], ["O", 0.8635, 0.4388, 0.5837], ["O", 0.7437, 0.3417, 0.8113], ["Si", 0.7827, 0.3754, 0.5001], ["La", 0.8882, 0.6392, 0.6103], ["O", 0.5205, 0.0848, 0.0723], ["O", 0.5496, 0.5628, 0.3166], ["O", 0.0564, 0.7526, 0.3646], ["O", 0.3785, 0.3139, 0.8348], ["O", 0.2396, 0.414, 0.6849], ["Si", 0.4066, 0.0041, 0.0907], ["O", 0.8044, 0.7978, 0.1732], ["O", 0.8072, 0.837, 0.9251], ["Si", 0.9008, 0.244, 0.2968], ["O", 0.9251, 0.0059, 0.7589], ["O", 0.1313, 0.8426, 0.1802], ["O", 0.4619, 0.4483, 0.4793], ["Si", 0.1608, 0.6621, 0.6532], ["O", 0.831, 0.9684, 0.3751], ["Si", 0.1597, 0.3829, 0.0187], ["O", 0.076, 0.9793, 0.3381], ["O", 0.2413, 0.9744, 0.7275], ["Si", 0.6949, 0.2651, 0.7117], ["La", 0.3958, 0.7532, 0.2925], ["O", 0.2083, 0.4321, 0.1359], ["Si", 0.6101, 0.7757, 0.5045], ["O", 0.3984, 0.9153, 0.9899], ["La", 0.0757, 0.9122, 0.821], ["Si", 0.3462, 0.7904, 0.0013], ["O", 0.2276, 0.6592, 0.7743], ["O", 0.1575, 0.1879, 0.7176], ["Si", 0.5418, 0.811, 0.716], ["O", 0.103, 0.1049, 0.1571], ["O", 0.0718, 0.565, 0.6307], ["O", 0.9548, 0.6442, 0.2076], ["O", 0.3777, 0.1469, 0.6884], ["Si", 0.1267, 0.856, 0.316], ["O", 0.6065, 0.7643, 0.2522], ["Si", 0.8606, 0.0943, 0.6863], ["O", 0.66, 0.2245, 0.9773], ["Si", 0.2789, 0.1708, 0.4555], ["O", 0.3082, 0.0964, 0.0822], ["Si", 0.1209, 0.7602, 0.0739], ["Si", 0.6791, 0.8747, 0.9304], ["O", 0.8511, 0.3087, 0.403], ["O", 0.2402, 0.0727, 0.5434], ["O", 0.3965, 0.7064, 0.9119], ["O", 0.8144, 0.1491, 0.2532], ["Si", 0.36, 0.6524, 0.7967], ["Si", 0.8928, 0.7296, 0.9323], ["O", 0.4819, 0.7864, 0.4707], ["O", 0.1351, 0.0383, 0.9491], ["O", 0.2469, 0.8516, 0.3773], ["O", 0.7939, 0.4056, 0.0233], ["O", 0.8008, 0.0349, 0.5758], ["Si", 0.0041, 0.6303, 0.3341], ["O", 0.6291, 0.743, 0.6353], ["O", 0.5055, 0.9282, 0.6608], ["O", 0.8711, 0.8205, 0.5467], ["O", 0.0259, 0.411, 0.0176], ["O", 0.626, 0.8378, 0.0496], ["O", 0.3038, 0.5723, 0.2851], ["O", 0.4232, 0.9625, 0.2157], ["O", 0.2175, 0.4375, 0.9093], ["O", 0.6682, 0.8986, 0.4907], ["Si", 0.5564, 0.4406, 0.3856], ["Si", 0.6538, 0.646, 0.3088], ["Si", 0.5905, 0.1103, 0.9593], ["O", 0.1554, 0.6372, 0.116], ["O", 0.2334, 0.1357, 0.3312], ["O", 0.9242, 0.6925, 0.8107], ["O", 0.1025, 0.5362, 0.3105], ["O", 0.1193, 0.7909, 0.6485], ["O", 0.7452, 0.5966, 0.2252], ["La", 0.2978, 0.8566, 0.5715], ["Si", 0.6799, 0.8477, 0.1716], ["Si", 0.2466, 0.0997, 0.6806], ["Si", 0.1776, 0.1184, 0.0436], ["O", 0.9234, 0.3222, 0.189], ["O", 0.6833, 0.4438, 0.4376], ["O", 0.2611, 0.657, 0.5593], ["O", 0.0173, 0.1896, 0.339], ["O", 0.6022, 0.8203, 0.8348], ["O", 0.6847, 0.9754, 0.2116], ["O", 0.3703, 0.7378, 0.1178], ["O", 0.0065, 0.7761, 0.0003], ["O", 0.3933, 0.5231, 0.7946], ["O", 0.8372, 0.6426, 0.0217], ["O", 0.2112, 0.802, 0.9803], ["Si", 0.7454, 0.0482, 0.3091], ["La", 0.0632, 0.3286, 0.628], ["La", 0.5753, 0.0798, 0.5645], ["Si", 0.8062, 0.9222, 0.5003], ["O", 0.6859, 0.6867, 0.4341], ["O", 0.7344, 0.1378, 0.737], ["O", 0.5381, 0.338, 0.3018], ["O", 0.558, 0.2585, 0.7108], ["O", 0.7123, 0.2854, 0.5796], ["O", 0.4952, 0.1273, 0.8669], ["O", 0.2232, 0.2885, 0.4875], ["Si", 0.7651, 0.3006, 0.9399], ["La", 0.4889, 0.1643, 0.2699], ["O", 0.6418, 0.1007, 0.3797], ["O", 0.92, 0.5944, 0.4262], ["La", 0.2829, 0.4812, 0.4795], ["Si", 0.8364, 0.667, 0.1539], ["Si", 0.448, 0.2165, 0.7796], ["Si", 0.3011, 0.4217, 0.8023], ["O", 0.8852, 0.2408, 0.9715], ["O", 0.4271, 0.7355, 0.7106], ["O", 0.6711, 0.0091, 0.9265], ["O", 0.1758, 0.2506, 0.014]]}, "structure_after_r2scan": {"lattice_angstrom": [[11.895, 0.024, -0.313], [0.024, 11.828, -0.018], [-0.313, -0.018, 12.138]], "sites_fractional": [["O", 0.9128, 0.2166, 0.6676], ["Si", 0.2041, 0.5358, 0.2109], ["O", 0.4055, 0.1617, 0.4537], ["Si", 0.9144, 0.3525, 0.0663], ["Si", 0.0983, 0.1007, 0.2814], ["O", 0.8535, 0.4517, 0.5876], ["O", 0.7387, 0.3419, 0.8165], ["Si", 0.7778, 0.3784, 0.5034], ["La", 0.8977, 0.6522, 0.6064], ["O", 0.5149, 0.0926, 0.0751], ["O", 0.5472, 0.5708, 0.3112], ["O", 0.068, 0.745, 0.3463], ["O", 0.3794, 0.3056, 0.8455], ["O", 0.2458, 0.411, 0.6916], ["Si", 0.4067, 0.0043, 0.0922], ["O", 0.8105, 0.7962, 0.1789], ["O", 0.8164, 0.8481, 0.9334], ["Si", 0.8923, 0.253, 0.3013], ["O", 0.9187, 0.0036, 0.7546], ["O", 0.1661, 0.8371, 0.1794], ["O", 0.4675, 0.4593, 0.4797], ["Si", 0.1598, 0.6524, 0.6586], ["O", 0.8232, 0.9876, 0.3716], ["Si", 0.1616, 0.3794, 0.0183], ["O", 0.0722, 0.9728, 0.3192], ["O", 0.237, 0.9635, 0.7228], ["Si", 0.6879, 0.2681, 0.7132], ["La", 0.3979, 0.7575, 0.2865], ["O", 0.2196, 0.4205, 0.1376], ["Si", 0.6174, 0.7737, 0.5001], ["O", 0.3963, 0.9158, 0.9926], ["La", 0.0697, 0.9021, 0.8155], ["Si", 0.3579, 0.7839, 0.9998], ["O", 0.2433, 0.6646, 0.7711], ["O", 0.1489, 0.1782, 0.7142], ["Si", 0.5534, 0.8093, 0.709], ["O", 0.0947, 0.1139, 0.1503], ["O", 0.0707, 0.5513, 0.6499], ["O", 0.9523, 0.623, 0.207], ["O", 0.3702, 0.1428, 0.6892], ["Si", 0.1368, 0.8532, 0.3097], ["O", 0.6111, 0.7715, 0.2512], ["Si", 0.853, 0.099, 0.6876], ["O", 0.6516, 0.2351, 0.9824], ["Si", 0.2682, 0.1684, 0.459], ["O", 0.3034, 0.0955, 0.0924], ["Si", 0.1356, 0.754, 0.0744], ["Si", 0.6856, 0.8808, 0.9338], ["O", 0.857, 0.3104, 0.4163], ["O", 0.2325, 0.0661, 0.541], ["O", 0.4171, 0.7183, 0.9041], ["O", 0.7924, 0.1706, 0.2528], ["Si", 0.3771, 0.6501, 0.7968], ["Si", 0.8981, 0.7359, 0.9398], ["O", 0.4858, 0.7737, 0.4677], ["O", 0.1335, 0.025, 0.9527], ["O", 0.2532, 0.8554, 0.3846], ["O", 0.7938, 0.4156, 0.025], ["O", 0.7951, 0.0466, 0.5701], ["Si", 0.0134, 0.619, 0.3302], ["O", 0.6452, 0.7469, 0.6313], ["O", 0.5031, 0.9226, 0.65], ["O", 0.8781, 0.8337, 0.5354], ["O", 0.0273, 0.4106, 0.0246], ["O", 0.6319, 0.8314, 0.0447], ["O", 0.3111, 0.5692, 0.2896], ["O", 0.4266, 0.9592, 0.2151], ["O", 0.2184, 0.4372, 0.9128], ["O", 0.6666, 0.9017, 0.4824], ["Si", 0.5494, 0.4481, 0.3799], ["Si", 0.6565, 0.6488, 0.3045], ["Si", 0.5883, 0.115, 0.9676], ["O", 0.158, 0.6272, 0.1187], ["O", 0.2252, 0.1366, 0.3309], ["O", 0.9326, 0.7075, 0.8187], ["O", 0.1111, 0.5215, 0.308], ["O", 0.1011, 0.7754, 0.6483], ["O", 0.7402, 0.5953, 0.2187], ["La", 0.3003, 0.8461, 0.5749], ["Si", 0.6845, 0.8493, 0.1688], ["Si", 0.24, 0.0916, 0.6779], ["Si", 0.1719, 0.1145, 0.0423], ["O", 0.9203, 0.3357, 0.1989], ["O", 0.6815, 0.4396, 0.4244], ["O", 0.2504, 0.6486, 0.5606], ["O", 0.0066, 0.1828, 0.3344], ["O", 0.6145, 0.831, 0.8279], ["O", 0.6854, 0.9808, 0.2001], ["O", 0.3901, 0.7228, 0.111], ["O", 0.0129, 0.7774, 0.0139], ["O", 0.402, 0.5175, 0.8116], ["O", 0.8363, 0.6465, 0.0198], ["O", 0.2199, 0.7843, 0.9773], ["Si", 0.7299, 0.0616, 0.3015], ["La", 0.058, 0.334, 0.6368], ["La", 0.5729, 0.0829, 0.557], ["Si", 0.8046, 0.9344, 0.4922], ["O", 0.6955, 0.6858, 0.4311], ["O", 0.7247, 0.136, 0.7336], ["O", 0.5127, 0.3476, 0.2969], ["O", 0.5495, 0.2603, 0.711], ["O", 0.7027, 0.2934, 0.5827], ["O", 0.4975, 0.119, 0.8651], ["O", 0.212, 0.2868, 0.4913], ["Si", 0.7598, 0.3062, 0.9464], ["La", 0.4526, 0.1754, 0.268], ["O", 0.6219, 0.1044, 0.3677], ["O", 0.9423, 0.5912, 0.4309], ["La", 0.2853, 0.4761, 0.4796], ["Si", 0.8351, 0.6627, 0.1523], ["Si", 0.4455, 0.2115, 0.7806], ["Si", 0.3051, 0.4181, 0.812], ["O", 0.8793, 0.242, 0.9855], ["O", 0.4468, 0.7193, 0.7047], ["O", 0.6767, 0.0166, 0.9438], ["O", 0.173, 0.2456, 0.0027]]}, "run_times": ["r²SCAN and HSE06 on the channel's crystal in our DFT code (4 atoms): 11 s on 16 vCPUs (Intel Xeon).", "melt, quench and vibrations of the glass with PET-MAD, 6 runs (116 atoms): 2,178 to 2,872 s each on 4 vCPUs (AMD EPYC).", "r²SCAN relaxation of the glass in our DFT code, 6 runs (116 atoms): 149 to 492 s each on 16 vCPUs (AMD EPYC).", "levels of the glass in our DFT code, once with HSE06 and twice with dielectric-dependent PBE0, 6 runs (116 atoms): 288 to 485 s each on 16 vCPUs (AMD EPYC, Intel Xeon).", "melt and quench of the insulator on the channel with PET-MAD, 10 runs (293 atoms): 665 to 2,904 s each on 16 vCPUs (AMD EPYC, Intel Xeon).", "r²SCAN relaxation of the stack in our DFT code, 10 runs (383 atoms): 423 to 1,124 s each on 16 vCPUs (Intel Xeon)."]}